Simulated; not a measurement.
{"title": "HCl breaking the Si–O back bond of (*NH)₂(*O)Si(OH), on amorphous Si₂N₂O with 1.7 NH₂, 3.4 OH and 3.4 NH per nm², at site 1", "sort": "cleavage of a back bond", "process": "chemical etching, by neutral molecules or atoms in a vacuum, with no ions, light or solvent", "equation": "(*NH)₂(*O)Si(OH) + HCl(g) → (*NH)₂SiCl(OH) + *OH", "notation": "A star marks an atom that is bound to the rest of the solid, a dot a dangling bond, and (g) one molecule or atom in the gas.", "surface": "amorphous Si₂N₂O with 1.7 NH₂, 3.4 OH and 3.4 NH per nm². The values are those of this slab's site 1 alone, and a glass's other sites can differ widely, even with the same formula.", "molecules": ["HCl, hydrogen chloride"], "series": [{"series": "A molecule breaks one of a surface atom's bonds (the proton's relay: none; the surface: amorphous Si₂N₂O with 1.7 NH₂, 3.4 OH and 3.4 NH per nm²; the site: 1; the bond: to *O (a back bond); the atom's end groups: (OH); the atom's bonds to the solid: 3)", "what_changes": "the etchant", "here": "HCl"}, {"series": "A molecule breaks one of a surface atom's bonds (the etchant: HCl; the proton's relay: none; the surface: amorphous Si₂N₂O with 1.7 NH₂, 3.4 OH and 3.4 NH per nm²; the site: 1; the atom's end groups: (OH); the atom's bonds to the solid: 3; the kind of bond: one to the solid)", "what_changes": "the bond", "here": "to *O (a back bond)"}, {"series": "A molecule breaks one of a surface atom's bonds (the etchant: HCl; the proton's relay: none; the surface: amorphous Si₂N₂O with 1.7 NH₂, 3.4 OH and 3.4 NH per nm²; the site: 1; the bond: to *O (a back bond); the atom's bonds to the solid: 3)", "what_changes": "the atom's end groups", "here": "(OH)"}, {"series": "A molecule breaks one of a surface atom's bonds (the etchant: HCl; the proton's relay: none; the atom's end groups: (OH); the atom's bonds to the solid: 3; the kind of bond: one to the solid)", "what_changes": "the surface and its site, and where an atom has unlike bonds the one that breaks", "here": "amorphous Si₂N₂O with 1.7 NH₂, 3.4 OH and 3.4 NH per nm²; site 1; (*NH)₂(*O)Si(OH); bond to *O (a back bond)"}], "method": {"slab": "The slab was cut from a glass that learned NEP potentials quenched from the melt, and that r²SCAN+rVV10 relaxed to zero stress. Its lower part is held, and the cut bonds there are capped with H. The learned PET-MAD-S 1.6 annealed both the glass and the slab's top, and r²SCAN+rVV10 then chose among several forms. For this record DFT relaxed all but the 43 held atoms of the slab's 115 (Si₃₅N₃₈H₂₄O₁₈), in a periodic cell of 10.92 by 10.79 Å at 90° (1.18 nm²) that is 27.5 Å high. The cell's sides and the held atoms' places were set beforehand, with our DFT code, another plane-wave PAW code.", "dft": "Plane-wave PAW DFT in VASP 6.6.1, with a cutoff of 500 eV, the Γ point alone, Gaussian smearing of 0.01 eV and a dipole correction. Each gas is one molecule in a box, at the same cutoff. The PAW datasets are VASP's Cl_h, H_GW, N_GW_new, O_GW_new and Si, whose projectors are applied in real space on slabs. Structures were converged on r²SCAN+rVV10's own forces, to 0.03 eV/Å unless a doubt says otherwise, by our optimiser, in which a learned potential only chooses the next point. Each energy is then a single point from a fresh start, with its total moment held at a whole number. Where a closed shell on a slab had orbitals that polarise easily, or a narrow gap, a start with opposed moments was tried too, and a triplet if that won, if the gap was narrow or, in r²SCAN+rVV10, if one atom had filled and empty levels close together. A molecule with a small gap was tried at other total moments. Other methods began from r²SCAN+rVV10's moments, and on a slab kept an open shell's total. The lowest state is given, and that search can miss a lower one. The values in HSE06-D3(BJ), rev-vdW-DF2 and RPBE are such single points on r²SCAN+rVV10's structures, and not those methods' own minima or saddles. RPBE has no dispersion term, so can put a state that dispersion binds, as it does a large adsorbed molecule, far too high. Short launches in RPBE start each run, seed its spins, and print the charges of r²SCAN+rVV10's orbitals, which they then hold still. Their energies and forces, of which VASP can warn, aren't used. HSE06's exact exchange is on VASP's coarser grid (PRECFOCK = Fast), which by an estimate puts about 1% of such cases off by 0.02 to 0.05 eV, or over 10% of a small value.", "search": "Paths were searched with the potential PET-MAD (PET-MAD-S 1.6, learned from r²SCAN without spin), with D3(BJ) added. From 1 choice of reacting atoms it relaxed 152 poses with the bonds half made, tried to climb from 2 of them to saddles, and drove the bonds from 16 other starts, and found 16 paths, repeats included. 2 of the lowest paths were then tried in DFT. The record gives one that runs downhill from the gas if there is one, and otherwise the lowest, preferring those without side reactions. Each saddle has a negative curvature in DFT, and was followed down on both sides. A lower path, or another reaction altogether, may exist. Any barrier between the gas and the path's start wasn't searched for in DFT. Beside those counts, a second search from 22 new starts, with another learned potential, offered DFT one further path. The lowest product was also sought by a second search, from new starts. Adsorbed forms were then sought again, by 228 relaxations on PET-MAD, this time also keeping those in which a proton passes to a base. Some began on the nearby NH₂ groups, which was only tried for hydrogen halides. DFT relaxed 3 of the new forms, which gave the adsorbed complex.", "zero_point_terms": "They are harmonic, from the vibrations of 11 atoms at and around the reacting bonds, with all the others held. DFT's are from central differences of 0.03 Å, which soften the turning of an X–H, so that a free H₂'s or HF's reads up to about 200i cm⁻¹. "}, "known_errors": ["Where 17 saddles from the same search were set against experiments, mostly for small molecules on silicon and metals, r²SCAN+rVV10's energy from the gas was off by 0.38 eV on average (70% of their mean size), and too low in 16. Against seven measured activation energies of eliminations from silanes, halodisilanes and germanes in the gas, r²SCAN+rVV10 with zero-point terms was off by 0.18 eV on average (8%), and missed our mark on the changes between like reactions (0.28 eV off, or about 100% of their mean size). On those molecules ωB97M-V (7%) and CCSD(T) (5%) met our marks. The highest step of one atom's removal didn't predict the measured activation energies of eight whole etches of Si and SiO₂, and missed our mark. Three of those, all by halogens or their atoms, had a stage for which no path to a stable product was found, and the other five were off by 0.8 eV on average (about 80%). These checks, and any counts of repeated searches, are from calculations in our DFT code, another code. The quickest 26 of 28 steps that were searched afresh in both codes had the same sort of outcome, though in one a search found only a part of the path. Their r²SCAN+rVV10 barriers and other energies differed by a mean 0.018 eV (under 2%), and by at most 0.05 eV but for two reaction energies (0.13 and 0.28 eV), whose searches probably found different products. The other 2 weren't compared.", "In a random 44 steps with a whole barrier, a harder search from another seed moved that by a mean 0.04 eV (3%), and lowered no highest saddle by over 0.05 eV, but in two it found only a barrier 0.3 or 0.5 eV (5 or 48%) higher. Of eight with a partial or stray path, it lowered one by 1.05 eV (75% of those barriers' mean). Of 11 with no barrier, it gave a saddle in one. ", "Energies are electronic ones, extrapolated to no smearing, with no zero-point, thermal or entropy terms and no spin–orbit coupling. They hold for this slab and coverage, and the slab's size wasn't varied for this case.", "A lower adsorbed form may still lie nearby. "], "doubts": ["This is one patch of 1.2 nm² of one glass, whose sites differ from each other and from other patches'. Its top has tetrahedra that share an edge, which may be unusually reactive.", "Some of these results are doubtful; see the notes after them."], "reacting_bonds": {"mechanism_searched": "The reacting Si atom gains Cl, and the O atom from which it parts gains H.", "site_and_mechanism": "directly", "bonds_to_form": ["Si82–Cl116", "O69–H117"], "bonds_to_break": ["Cl116–H117", "Si82–O69"]}, "outcome": "One saddle was found on the path.", "values": [{"quantity": "barrier, for a later part of the step", "definition": "The energy of the saddle less that of the adsorbed complex. The path itself starts 1.19 eV above the latter, and no barrier between those two was calculated.", "eV": {"r²SCAN+rVV10": 1.79, "HSE06-D3(BJ)": 1.84, "rev-vdW-DF2": 1.67, "RPBE": 1.86}, "agreement": "The slab's 3 methods with dispersion span 0.17 eV, or 9% of r²SCAN+rVV10's value.", "zero_point_term_to_add_eV": {"r²SCAN+rVV10": 0.0}}, {"quantity": "saddle's energy from the gas, for a later part of the step", "definition": "The energy of the saddle less that of the reactants apart. It's negative where the saddle lies below the gas's level.", "eV": {"r²SCAN+rVV10": 0.96, "HSE06-D3(BJ)": 1.02, "rev-vdW-DF2": 0.91, "RPBE": 1.51}, "agreement": "The slab's 3 methods with dispersion agree on the sign, and span 0.11 eV, or 11% of r²SCAN+rVV10's value. RPBE, without dispersion, has the same sign as r²SCAN+rVV10.", "zero_point_term_to_add_eV": {"r²SCAN+rVV10": 0.13}}, {"quantity": "reverse barrier, for a part of the step", "definition": "The energy of the saddle less that of the path's end.", "eV": {"r²SCAN+rVV10": 0.98, "HSE06-D3(BJ)": 1.03, "rev-vdW-DF2": 0.89, "RPBE": 1.2}, "agreement": "The slab's 3 methods with dispersion span 0.14 eV, or 14% of r²SCAN+rVV10's value.", "zero_point_term_to_add_eV": {"r²SCAN+rVV10": 0.03}}, {"quantity": "adsorption energy", "definition": "The energy of the adsorbed complex less that of the reactants apart. It's negative where the gas binds, and includes a proton's move to a base. Only places near the reacting sites were searched.", "eV": {"r²SCAN+rVV10": -0.83, "HSE06-D3(BJ)": -0.82, "rev-vdW-DF2": -0.76, "RPBE": -0.35}, "agreement": "The slab's 3 methods with dispersion agree on the sign, and span 0.07 eV, or 8% of r²SCAN+rVV10's value. RPBE, without dispersion, has the same sign as r²SCAN+rVV10.", "zero_point_term_to_add_eV": {"r²SCAN+rVV10": 0.12}}, {"quantity": "reaction energy", "definition": "The energy of the path's end less that of the reactants apart. It's negative where the step releases energy. The product is the minimum in which this path ends, and may not be the lowest.", "eV": {"r²SCAN+rVV10": -0.02, "HSE06-D3(BJ)": -0.01, "rev-vdW-DF2": 0.02, "RPBE": 0.31}, "agreement": "The slab's 3 methods with dispersion lie on both sides of zero, and span 0.04 eV.", "zero_point_term_to_add_eV": {"r²SCAN+rVV10": 0.09}}, {"quantity": "reaction energy to the lowest product found"}], "rate_constants": {"about": "log₁₀ of rates in s⁻¹ over one saddle at one site, by harmonic transition-state theory. Each takes its method's energies, and r²SCAN+rVV10's quantum vibrations of the atoms that the zero-point terms cover, with those under 50 cm⁻¹ raised to that. The spread is that of the methods with dispersion. It isn't the whole error, since tunnelling, other paths, anharmonic motion and the other atoms' entropy are left out. None is given where a barrier is too low for the theory, or from a molecule that the method binds by under 3kT. They haven't been checked against measurements, and aren't rates of growth or etching.", "tables": [{"of": "From the gas over the saddle. It's for a free site and an ideal gas at 1 Torr, and holds while adsorbed molecules mostly desorb again. None is given where they would mostly fill the site. That saddle is only a later part's, and an earlier one may lie higher.", "rates": [{"celsius": 250, "log10_per_second": {"r²SCAN+rVV10": -7.9, "HSE06-D3(BJ)": -8.5, "rev-vdW-DF2": -7.5, "RPBE": -13.3}, "spread_in_decades": 1.0}, {"celsius": 600, "log10_per_second": {"r²SCAN+rVV10": -3.6, "HSE06-D3(BJ)": -4.0, "rev-vdW-DF2": -3.3, "RPBE": -6.8}, "spread_in_decades": 0.7}]}, {"of": "From the adsorbed complex over the saddle. The molecule can desorb instead, so this doesn't rank gases by how readily they react. That saddle is only a later part's, and an earlier one may lie higher. ", "rates": [{"celsius": 25, "log10_per_second": {"r²SCAN+rVV10": -17.7, "HSE06-D3(BJ)": -18.5, "rev-vdW-DF2": -15.7, "RPBE": -19.0}, "spread_in_decades": 2.8}, {"celsius": 250, "log10_per_second": {"r²SCAN+rVV10": -4.5, "HSE06-D3(BJ)": -4.9, "rev-vdW-DF2": -3.4, "RPBE": -5.2}, "spread_in_decades": 1.5}, {"celsius": 600, "log10_per_second": {"r²SCAN+rVV10": 2.6, "HSE06-D3(BJ)": 2.3, "rev-vdW-DF2": 3.3, "RPBE": 2.2}, "spread_in_decades": 1.0}]}, {"of": "Backwards from the path's end over the saddle. That saddle is only a later part's, and an earlier one may lie higher.", "rates": [{"celsius": 25, "log10_per_second": {"r²SCAN+rVV10": -5.4, "HSE06-D3(BJ)": -6.2, "rev-vdW-DF2": -3.9, "RPBE": -9.2}, "spread_in_decades": 2.3}, {"celsius": 250, "log10_per_second": {"r²SCAN+rVV10": 1.8, "HSE06-D3(BJ)": 1.4, "rev-vdW-DF2": 2.7, "RPBE": -0.3}, "spread_in_decades": 1.3}, {"celsius": 600, "log10_per_second": {"r²SCAN+rVV10": 5.7, "HSE06-D3(BJ)": 5.4, "rev-vdW-DF2": 6.2, "RPBE": 4.3}, "spread_in_decades": 0.8}]}]}, "notes": ["In the adsorbed complex a proton is already shared or has passed to a base, and no other bond has changed. That is the lowest state found before the highest saddle."], "states": {"about": "All of these are r²SCAN+rVV10's, unless a key names another method. An atom's number is its place in the cell, and a bonded neighbour is any atom within about 1.3 times the sum of the covalent radii, which at a saddle can be a mere contact. Energies count from the surface before the step, with any arriving gas far away. An imaginary wavenumber is from DFT's curvature along a direction that the optimiser's model gave, so its size is roughly a lower limit. Stiff vibrations are the harmonic ones above 1300 cm⁻¹, of the atoms around the reacting bonds alone. A slab's gap and edges are those of the whole thin slab at its k-points, surface states and underside included, so they aren't the material's own. Where a molecule has no bound empty level, its LUMO is a state of its box. The dipole is the whole cell's, and is positive where its positive end is on top. Bader's charges are from VASP's smooth valence density, in basins that critic2 found, and in tests lay up to 0.23 e from those of our DFT code (about 6% of Si's, and 10% of H's). ", "in_order": [{"state": "the surface before the step", "is": "a minimum", "lengths_Å": {"Si82–O69": 1.66}, "stiff_vibrations_per_cm": [3525, 3576, 3582], "bonded_neighbours_Å": {"O69": "Si64 1.61, Si82 1.66", "Si82": "O111 1.62, O69 1.66, N85 1.70, N81 1.73"}, "bader_charges_e": {"O69": -1.64, "Si82": 3.17}, "gap_eV": {"r²SCAN+rVV10": 4.44, "HSE06-D3(BJ)": 5.19}, "band_edges_from_the_vacuum_eV": {"r²SCAN+rVV10": {"highest_filled": -5.58, "lowest_empty": -1.15}, "HSE06-D3(BJ)": {"highest_filled": -6.25, "lowest_empty": -1.06}}, "dipole_e_Å": -0.11, "angles_deg": {"Si82–O69–Si64": 122}}, {"state": "the arriving gas", "is": "a molecule of HCl", "lengths_Å": {"Cl116–H117": 1.28}, "stiff_vibrations_per_cm": [2979], "bonded_neighbours_Å": {"Cl116": "H117 1.28", "H117": "Cl116 1.28"}, "bader_charges_e": {"Cl116": -0.3, "H117": 0.3}, "homo_lumo_gap_eV": {"r²SCAN+rVV10": 7.79, "HSE06-D3(BJ)": 8.3}}, {"state": "the adsorbed complex", "is": "a minimum off the path, the lowest that was found before the step's heavy atoms react, which may lie at another site", "energy_eV": -0.83, "lengths_Å": {"Cl116–H117": 1.84, "H117–N113": 1.1, "Cl116–H110": 1.96}, "stiff_vibrations_per_cm": [1311, 2091, 3506, 3582, 3772], "bonded_neighbours_Å": {"H110": "O109 0.99", "N113": "H115 1.02, H114 1.02, H117 1.10, Si84 1.82", "Cl116": "none", "H117": "N113 1.10"}, "bader_charges_e": {"H110": 0.71, "N113": -1.54, "Cl116": -0.73, "H117": 0.54, "sum over the atoms from the gas": -0.19}, "gap_eV": {"r²SCAN+rVV10": 4.44, "HSE06-D3(BJ)": 5.22}, "dipole_e_Å": -0.51, "other_bonds_since_the_reactants": "N113–H117 formed"}, {"state": "the path's start", "is": "a minimum", "energy_eV": 0.36, "lengths_Å": {"Si82–Cl116": 3.22, "O69–H117": 1.09, "Cl116–H117": 1.84, "Si82–O69": 1.81}}, {"state": "the saddle", "is": "a saddle", "energy_eV": 0.96, "lengths_Å": {"Si82–Cl116": 2.37, "O69–H117": 0.98, "Cl116–H117": 2.64, "Si82–O69": 2.17}, "angles_deg": {"H117–Cl116–Si82": 62, "O69–Si82–Cl116": 79, "Cl116–H117–O69": 94, "Si82–O69–H117": 106}, "stiff_vibrations_per_cm": [3553, 3567, 3605, 3807], "bonded_neighbours_Å": {"O69": "H117 0.98, Si64 1.67, Si82 2.17", "Si82": "O111 1.64, O69 2.17, N85 1.69, N81 1.73, Cl116 2.37", "Cl116": "Si82 2.37", "H117": "O69 0.98"}, "bader_charges_e": {"O69": -1.49, "Si82": 3.05, "Cl116": -0.77, "H117": 0.67, "sum over the atoms from the gas": -0.1}, "gap_eV": {"r²SCAN+rVV10": 4.3, "HSE06-D3(BJ)": 5.16}, "dipole_e_Å": -0.24}, {"state": "the path's end", "is": "a minimum", "energy_eV": -0.02, "lengths_Å": {"Si82–Cl116": 2.06, "O69–H117": 0.97, "Cl116–H117": 4.49, "Si82–O69": 3.37}, "stiff_vibrations_per_cm": [3489, 3525, 3683, 3854], "bonded_neighbours_Å": {"O69": "H117 0.97, Si64 1.61", "Si82": "O111 1.65, N81 1.69, N85 1.71, Cl116 2.06", "Cl116": "Si82 2.06", "H117": "O69 0.97"}, "bader_charges_e": {"O69": -1.46, "Si82": 3.09, "Cl116": -0.78, "H117": 0.65, "sum over the atoms from the gas": -0.14}, "gap_eV": {"r²SCAN+rVV10": 4.45, "HSE06-D3(BJ)": 5.21}, "dipole_e_Å": -0.07}]}, "structures": {"about": "Positions in Å of the reacting groups and the atoms that hold them, with the vacuum along +z. The minima and saddles are r²SCAN+rVV10's. The slab is periodic in its plane, so two bonded atoms may be printed a cell apart.", "the path's start": "Si64 3.78 3.30 13.70; O69 3.40 4.78 14.45; N81 0.57 4.53 15.11; Si82 2.08 5.01 15.68; N85 2.24 6.68 15.82; O111 2.41 4.07 16.94; Cl116 5.12 5.34 16.68; H117 4.22 5.08 15.11", "the saddle": "Si64 3.70 3.33 13.60; O69 3.24 4.86 14.09; N81 0.73 4.56 15.11; Si82 2.16 5.06 15.96; N85 2.22 6.75 15.85; O111 1.79 4.21 17.31; Cl116 4.39 5.06 16.73; H117 3.99 5.48 14.16", "the path's end": "Si64 3.72 3.41 13.61; O69 3.46 4.98 13.89; N81 0.40 4.56 15.24; Si82 1.31 5.28 16.47; N85 2.16 6.64 15.89; O111 0.26 5.61 17.70; Cl116 2.66 3.97 17.34; H117 4.07 5.52 13.37"}, "notes_on_the_results": {"doubts": ["The path's start lies 1.19 eV above the adsorbed complex. No path up to it was converged, so a higher saddle may lie there.", "At the path's start Cl116–H117 parted already. No saddle was located for that, and one may lie higher."]}, "run_times": ["search for the lowest product with the learned potential PET-MAD and D3(BJ) (117 atoms): 1,108 s on 16 vCPUs (AMD EPYC).", "search for the step's paths with the learned potential PET-MAD and D3(BJ) (117 atoms): 4,011 s on 16 vCPUs (AMD EPYC).", "starts for a second search with the learned potential PET-MAD and D3(BJ) (117 atoms): 311 s on 8 vCPUs (AMD EPYC).", "searches for saddles and their ends with a learned potential, and not DFT (117 atoms): 71 s on one shared H100.", "single points on a second search's paths with the learned potential PET-MAD and D3(BJ) (117 atoms): 58 s on 4 vCPUs (AMD EPYC).", "r²SCAN+rVV10 relaxation in VASP, with the learned potential PET-MAD choosing the steps, 13 runs (115 to 117 atoms): 246 to 778 s each on 32 vCPUs (AMD EPYC, Intel Xeon).", "r²SCAN+rVV10 single point in VASP, after a rough start in RPBE, 13 runs (115 to 117 atoms): 185 to 630 s each on 32 vCPUs (AMD EPYC, Intel Xeon).", "r²SCAN+rVV10 relaxation of a molecule in VASP, with the learned potential PET-MAD choosing the steps (2 atoms): 57 s on 8 vCPUs (AMD EPYC).", "r²SCAN+rVV10 single point of a molecule in VASP, after a rough start in RPBE (2 atoms): 91 s on 8 vCPUs (AMD EPYC).", "r²SCAN+rVV10 search for saddles and their ends in VASP, with the learned potential PET-MAD choosing the steps (117 atoms): 2,934 s on 32 vCPUs (AMD EPYC).", "first guesses at the step's saddles with the learned potential PET-MAD and D3(BJ) (117 atoms): 299 s on 16 vCPUs (AMD EPYC).", "relaxations with a learned potential, and not DFT (117 atoms): 60 s on one shared H100.", "checks of the proposed structures with the learned potential PET-MAD and D3(BJ) (117 atoms): 28 s on 8 vCPUs (Intel Xeon).", "rev-vdW-DF2 single point in VASP, after a rough start in RPBE, 6 runs (115 to 117 atoms): 137 to 879 s each on 16 vCPUs (AMD EPYC, Intel Xeon).", "RPBE single point in VASP, after a rough start in RPBE, 6 runs (115 to 117 atoms): 99 to 159 s each on 16 vCPUs (AMD EPYC, Intel Xeon).", "HSE06-D3(BJ) single point in VASP, after a rough start in RPBE, 6 runs (115 to 117 atoms): 257 to 363 s each on 32 vCPUs (AMD EPYC).", "rev-vdW-DF2 single point of a molecule in VASP, after a rough start in RPBE (2 atoms): 48 s on 8 vCPUs (AMD EPYC).", "RPBE single point of a molecule in VASP, after a rough start in RPBE (2 atoms): 26 s on 8 vCPUs (AMD EPYC).", "HSE06-D3(BJ) single point of a molecule in VASP, after a rough start in RPBE (2 atoms): 37 s on 8 vCPUs (AMD EPYC).", "r²SCAN+rVV10 force constants by finite differences in VASP, 5 runs (115 to 117 atoms): 3,333 to 5,489 s each on 32 vCPUs (AMD EPYC, Intel Xeon).", "r²SCAN+rVV10 force constants by finite differences in VASP (2 atoms): 359 s on 8 vCPUs (AMD EPYC).", "search for adsorbed complexes with the learned potential PET-MAD and D3(BJ), 2 runs (117 atoms): 663 to 1,244 s each on 16 vCPUs (AMD EPYC, Intel Xeon)."]}